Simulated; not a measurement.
{"formula": "Ni2NbSn", "space_group": "Fm-3m", "property": "sound speeds, the Debye temperature, and rough estimates of the thermal conductivity", "method": {"name": "Christoffel's equation for sound, starting from the crystal as relaxed in r²SCAN", "program": "dft", "run_in": "r²SCAN", "by_quantity": ["Debye temperature, longitudinal speed of sound, transverse speed of sound: r²SCAN, from the elastic constants"], "in_general": "The elastic constants, from strained cells in the ground state's own method, give the speeds and the Debye temperature. Cahill's model gives the conductivity of a glass, and Slack's formula a rough one for the crystal, with no scattering calculated and the anharmonicity guessed from Poisson's ratio. In our test on 51 measured crystals, with r²SCAN's elastic constants, Slack's was typically off by a factor of 2.6, either way. The ground state's own program gives the stresses. Our own scripts fit the elastic constants to them, and apply the published formulas."}, "structure": {"cell": {"a": 6.149}, "sites": [["Ni", "8c", 0.25, 0.25, 0.25], ["Nb", "4a", 0, 0, 0], ["Sn", "4b", 0.5, 0.5, 0.5]], "relaxed_in": "r²SCAN", "starting_structure": "a measured one from the Crystallography Open Database"}, "values": {"longitudinal_sound_speed_of_a_polycrystal_in_km/s": 5.17, "shear_sound_speed_of_a_polycrystal_in_km/s": 2.23, "Debye_mean_of_the_sound_speeds_in_km/s": 2.45, "highest_sound_speed_in_any_direction_in_km/s": 5.66, "lowest_sound_speed_in_any_direction_in_km/s": 1.42, "acoustic_impedance_of_a_polycrystal_in_MRayl": 48.6, "Debye_temperature_from_the_elastic_constants_in_K": 298, "least_lattice_thermal_conductivity_at_300_K_by_Cahill's_model_in_W/(m_K)": 0.81, "lattice_thermal_conductivity_at_300_K_by_Slack's_formula_in_W/(m_K)": null}, "notes_on_the_results": {"notes": ["Sound, from the elastic constants by the DFT code's r²SCAN: in a polycrystal 5.17 km/s lengthwise and 2.23 in shear, from a bulk modulus of 189 GPa, a shear modulus of 46.7 GPa and a density of 9.40 g/cm³. Its acoustic impedance is 48.6 MRayl.", "The three waves' speeds in km/s are 4.78, 2.98 and 2.98 along a. Over all directions they range from 1.42 to 5.66.", "Debye temperature: 298 K, from a mean speed of 2.45 km/s, which is over the single crystal's directions and weights the slowest waves most.", "Cahill's model gives 0.81 W/(m K) at 300 K for the conductivity that its lattice would have as a glass, which is roughly the least that it could have.", "In r²SCAN it is a metal, whose electrons carry and scatter heat, so Slack's estimate is left out."]}, "run_times": {"this_calculation": ["r²SCAN relaxation in a fixed cell for the elastic constants, 2 runs (4 atoms, 17×17×17 k-mesh): 12 s (1 step) and 40 s (3 steps) on 16 vCPUs."]}}